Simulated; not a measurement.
{"material": "Pm-3m CoGa(110) on Cmcm ZrSi₂(010)", "family": "joints between two conductors", "design": {"substrate": "ZrSi2", "film": "CoGa", "fit": 1}, "method": "One abrupt interface between two stoichiometric slabs in vacuum, at 0 K, with the film strained to the substrate. Indices are on the axes of each space group's standard setting. Each crystal was relaxed beforehand in r²SCAN+rVV10 in VASP. The learned potential PET-MAD ranked its faces and endings, and with D3 chose the arrangement, and but for magnetic metals and some other magnets set the film's thinning and inner displacements and each slab's far face, which DFT holds as they are. r²SCAN+rVV10 in our DFT code (PAW, 480 eV, dipole correction) relaxed up to 6 Å on each side of the interface, and the same atoms of each slab alone, for up to three pairs of endings. The values are those of the pair with the highest work of separation less the cost of its two cuts, which is the potential's less what the bare slabs gain in DFT.", "check_against_measurements": {"summary": "The works were compared with published values for 30 pairs. The 6 pairs of solid elements, whose values rest on estimated surface energies, were 0.27 J/m² off (root mean square), but the 24 of a metal on a carbide, nitride or boride, mostly measured as liquid drops and then raised by 28% (the median by which the solid metals' calculated surface energies exceed their liquids' measured surface tensions), were 1.3 J/m² too high on average, and their differences hardly beat predicting none (1.15 against 1.26 J/m²). The work functions of 41 faces, nearly all of elements, were 0.31 eV off, and 0.11 eV too low on average. Works between other compounds, and the distance, are unchecked. About a fifth of the library was added after this comparison: most of its magnets, ordered alloys and semimetals, every crystal of over 24 atoms, and those with Pr, Nd or a noble gas.", "properties": {"work of separation": {"bar": "missed, with an error in a change of 1.18 J/m², against a bar of 0.45 and 1.44 for predicting no change", "least_change_taken_as_resolved": "1.45 J/m²"}, "contact potential": {"bar": "missed, with an error in a change of 0.41 eV, against a bar of 0.30 and 0.82 for predicting no change", "least_change_taken_as_resolved": "0.45 eV"}}}, "warnings": ["CoGa is taken to have no magnetic order, and so has no spin here, whether or not r²SCAN would give it a moment.", "Nothing tests how far the two crystals would react in time, or whether this interface could be grown. Other faces, endings or oxygen contents can give very different values."], "caution": "Some of these results are doubtful; see the notes after them.", "substrate": {"formula": "ZrSi2", "space_group": "Cmcm", "lattice_lengths_A": [3.682, 14.811, 3.664], "face": "(010)", "cells_in_the_ending": 1, "outer_planes_before_relaxing": "Si₂, Zr at 2.1 Å, Si at 2.9 Å", "on_the_relaxed_bare_face": "each element's outermost atom lies at a depth of 0.0 Å for Si and 2.2 Å for Zr", "bare_work_function_eV": 5.43}, "film": {"formula": "CoGa", "space_group": "Pm-3m", "lattice_lengths_A": [2.836, 2.836, 2.836], "face": "(110)", "cells_in_the_ending": 1, "outer_planes_before_relaxing": "CoGa, CoGa at 2.0 Å", "on_the_relaxed_bare_face": "each element's outermost atom lies at a depth of 0.0 Å for Ga and 0.3 Å for Co", "note": "The lattice lengths are the unstrained crystal's, and the bare levels the strained film's.", "bare_work_function_eV": 5.04}, "fit": "6 cells of CoGa(110) on 5 of ZrSi₂(010), with [1-10] along [10-2], in 67.4 Å² and 132 atoms; the film is strained by +2.2% and −3.3% in the plane and +1.1% along its normal", "values": {"work_of_separation_J_per_m2": 3.48, "shortest_distance_across_A": 2.2, "contact_potential_eV": -0.39}, "standard_errors": {"work_of_separation_J_per_m2": 0.3, "contact_potential_eV": 0.58}, "definitions": {"work_of_separation_J_per_m2": "The energy to part the interface into two relaxed slabs, with the film still strained.", "shortest_distance_across_A": "The shortest distance between an atom of the substrate and one of the film.", "contact_potential_eV": "The film's work function less the substrate's, on the bare faces that join.", "standard_errors": "Rough allowances for tied endings, a field in a slab, charge in r²SCAN's bands or a semimetal's gap on the k-mesh. They aren't statistical, and leave out the method's own error."}, "search": ["the learned potential PET-MAD, with D3's dispersion, relaxed 30 placings of 3 pairs of endings, and has a work of separation of 3.40 J/m² for this one", "ZrSi₂ ends, before relaxing and in one cell of its face, in Si₂, Zr at 2.1 Å, Si at 2.9 Å", "CoGa ends, before relaxing and in one cell of its face, in CoGa, CoGa at 2.0 Å"], "other_endings": ["in the same DFT with ZrSi₂ ending in Zr, Si at 0.8 Å, Si at 2.3 Å, which ranks 0.39 J/m² behind: contact potential +1.08 eV and work of separation 3.10 J/m², with a bare work function of 3.95 eV for ZrSi₂ and Co–Si nearest across (its joined cell's furthest atom, of Si, moved 1.29 Å; less sure, for a rearranged joined cell and a rearranged bare slab)", "in the same DFT with ZrSi₂ ending in Si, Zr at 0.8 Å, Si₂ at 2.9 Å, which ranks 0.48 J/m² behind: contact potential +0.76 eV and work of separation 2.87 J/m², with a bare work function of 4.28 eV for ZrSi₂ and Co–Si nearest across (its joined cell's furthest atom, of Co, moved 0.29 Å)", "another pair of endings ties with the first, in this ranking or in the potential's alone, so its values could have come first"], "bonding": "shortest distance across 2.20 Å (Co–Si, the film's atom first); contacts within 1.17 times their covalent radii and 0.7 Å of both atoms' shortest: Co–Si 22.2 per nm² at 2.20–2.67 Å, Ga–Si 10.4 per nm² at 2.50–2.69 Å", "structure": {"cell_A": [[-7.327, 3.682, 0.0], [-3.664, -7.364, 0.0], [0.0, 0.0, 38.4]], "symbols": "Zr Si Si Zr Si Si Zr Si Si Zr Si Si Zr Si Si Zr Si Si Zr Si Si Zr Si Si Zr Si Si Zr Si Si Zr Si Si Zr Si Si Zr Si Si Zr Si Si Zr Si Si Zr Si Si Zr Si Si Zr Si Si Zr Si Si Zr Si Si Co Ga Co Ga Co Ga Co Ga Co Ga Co Ga Co Ga Co Ga Co Ga Co Ga Co Ga Co Ga Co Ga Co Ga Co Ga Co Ga Co Ga Co Ga Co Ga Co Ga Co Ga Co Ga Co Ga Co Ga Co Ga Co Ga Co Ga Co Ga Co Ga Co Ga Co Ga Co Ga Co Ga Co Ga Co Ga Co Ga", "substrate_atoms": 60, "positions_from_the_learned_potential_A": [[-4.58, -3.68, 6.74], [-6.41, -1.84, 7.08], [-4.58, -1.84, 8.77], [-6.41, -3.68, 9.68], [-6.41, -1.84, 11.79], [-4.58, -3.68, 11.79], [-4.58, -1.84, 13.93], [-6.41, -3.68, 14.72], [-4.57, 0.01, 16.28], [-6.41, -1.84, 17.02], [-6.35, -0.01, 18.98], [-4.64, -1.87, 19.24], [-4.58, -0.0, 6.74], [-6.41, 1.84, 7.08], [-4.58, 1.84, 8.77], [-6.41, -0.0, 9.68], [-6.41, 1.84, 11.79], [-4.58, 0.0, 11.79], [-4.58, 1.84, 13.93], [-6.41, 0.0, 14.72], [-8.24, -3.69, 16.25], [-6.44, 1.86, 17.02], [-9.96, -3.7, 19.17], [-4.68, 1.82, 19.05], [-8.25, -0.0, 6.74], [-2.75, -1.84, 7.08], [-0.92, -1.84, 8.77], [-2.75, -3.68, 9.68], [-2.75, -1.84, 11.79], [-8.24, 0.0, 11.79], [-0.92, -1.84, 13.93], [-2.75, -3.68, 14.72], [-0.94, 0.02, 16.26], [-2.73, -1.87, 17.07], [-2.84, -0.09, 19.03], [-8.22, 1.87, 19.27], [-0.92, -0.0, 6.74], [-6.41, -5.53, 7.08], [-4.58, -5.52, 8.77], [-2.75, -0.0, 9.68], [-6.41, -5.52, 11.79], [-0.92, 0.0, 11.79], [-4.58, -5.52, 13.93], [-2.75, 0.0, 14.72], [-4.58, -3.69, 16.26], [-6.41, -5.49, 17.02], [-6.54, -3.35, 19.35], [-4.3, -5.66, 19.21], [-8.25, -3.68, 6.74], [-2.75, -5.53, 7.08], [-8.24, -1.84, 8.77], [-10.08, -3.68, 9.68], [-10.07, -1.84, 11.79], [-8.24, -3.68, 11.79], [-8.24, -1.84, 13.93], [-10.07, -3.68, 14.72], [-8.24, -0.01, 16.24], [-10.06, -1.85, 17.01], [-2.8, -3.69, 19.18], [-8.33, -1.67, 19.18], [-7.45, -1.59, 31.38], [-6.23, -3.74, 31.66], [-5.62, -2.51, 29.44], [-8.06, -2.82, 29.47], [-7.45, -1.59, 27.44], [-6.23, -3.74, 27.46], [-5.63, -2.5, 25.44], [-8.06, -2.81, 25.44], [-7.43, -1.59, 23.41], [-6.26, -3.77, 23.38], [-5.58, -2.52, 21.37], [-8.06, -2.85, 21.45], [-3.78, -3.43, 31.38], [-9.89, -1.9, 31.66], [-9.28, -0.67, 29.44], [-4.4, -4.66, 29.47], [-3.78, -3.43, 27.44], [-9.89, -1.9, 27.46], [-9.29, -0.67, 25.42], [-4.4, -4.65, 25.45], [-3.84, -3.42, 23.44], [-9.91, -1.88, 23.36], [-9.27, -0.67, 21.21], [-4.47, -4.65, 21.47], [-8.67, -4.04, 31.38], [-3.78, 1.17, 31.66], [-6.84, -4.97, 29.44], [-5.62, 2.09, 29.47], [-8.67, -4.04, 27.44], [-3.78, 1.17, 27.46], [-6.84, -4.96, 25.43], [-5.62, 2.1, 25.45], [-8.69, -4.03, 23.45], [-3.8, 1.19, 23.32], [-6.34, -5.47, 19.98], [-5.65, 2.12, 21.44], [-5.0, -5.89, 31.38], [-7.45, 3.01, 31.66], [-10.5, -3.12, 29.44], [-1.95, 0.25, 29.47], [-5.01, -5.89, 27.44], [-7.45, 3.01, 27.46], [-10.49, -3.12, 25.46], [-1.96, 0.25, 25.47], [-5.02, -5.9, 23.5], [-7.45, 3.04, 23.44], [-10.54, -3.11, 21.3], [-2.02, 0.22, 21.51], [-6.23, 0.86, 31.38], [-5.0, -1.28, 31.66], [-4.4, -0.06, 29.44], [-6.84, -0.36, 29.47], [-6.23, 0.86, 27.44], [-5.01, -1.28, 27.46], [-4.41, -0.05, 25.42], [-6.84, -0.36, 25.43], [-6.23, 0.89, 23.45], [-5.0, -1.23, 23.36], [-4.6, 0.04, 20.55], [-6.88, -0.31, 21.42], [-2.56, -0.98, 31.38], [-8.67, 0.56, 31.66], [-8.06, 1.78, 29.44], [-3.18, -2.2, 29.47], [-2.56, -0.98, 27.44], [-8.67, 0.56, 27.46], [-8.06, 1.78, 25.47], [-3.19, -2.21, 25.45], [-2.57, -0.97, 23.52], [-8.69, 0.53, 23.42], [-8.13, 1.82, 21.5], [-3.18, -2.18, 21.46]], "relaxed_positions_A": [[-4.58, -3.68, 6.74], [-6.41, -1.84, 7.08], [-4.58, -1.84, 8.77], [-6.41, -3.68, 9.68], [-6.41, -1.84, 11.79], [-4.58, -3.68, 11.79], [-4.58, -1.84, 13.93], [-6.41, -3.68, 14.72], [-4.57, 0.0, 16.29], [-6.41, -1.85, 17.04], [-6.37, -0.0, 19.02], [-4.64, -1.85, 19.27], [-4.58, -0.0, 6.74], [-6.41, 1.84, 7.08], [-4.58, 1.84, 8.77], [-6.41, -0.0, 9.68], [-6.41, 1.84, 11.79], [-4.58, 0.0, 11.79], [-4.58, 1.84, 13.93], [-6.41, 0.0, 14.72], [-8.24, -3.68, 16.26], [-6.44, 1.86, 17.04], [-10.04, -3.71, 19.19], [-4.7, 1.83, 19.1], [-8.25, -0.0, 6.74], [-2.75, -1.84, 7.08], [-0.92, -1.84, 8.77], [-2.75, -3.68, 9.68], [-2.75, -1.84, 11.79], [-8.24, 0.0, 11.79], [-0.92, -1.84, 13.93], [-2.75, -3.68, 14.72], [-0.94, 0.01, 16.26], [-2.73, -1.87, 17.11], [-2.82, -0.07, 19.08], [-8.22, 1.89, 19.3], [-0.92, -0.0, 6.74], [-6.41, -5.53, 7.08], [-4.58, -5.52, 8.77], [-2.75, -0.0, 9.68], [-6.41, -5.52, 11.79], [-0.92, 0.0, 11.79], [-4.58, -5.52, 13.93], [-2.75, 0.0, 14.72], [-4.58, -3.69, 16.26], [-6.41, -5.5, 17.05], [-6.52, -3.35, 19.38], [-4.34, -5.65, 19.22], [-8.25, -3.68, 6.74], [-2.75, -5.53, 7.08], [-8.24, -1.84, 8.77], [-10.08, -3.68, 9.68], [-10.07, -1.84, 11.79], [-8.24, -3.68, 11.79], [-8.24, -1.84, 13.93], [-10.07, -3.68, 14.72], [-8.24, -0.0, 16.24], [-10.06, -1.84, 17.03], [-2.81, -3.72, 19.19], [-8.32, -1.68, 19.2], [-7.47, -1.57, 31.44], [-6.25, -3.72, 31.72], [-5.64, -2.5, 29.51], [-8.08, -2.8, 29.54], [-7.47, -1.58, 27.51], [-6.25, -3.72, 27.53], [-5.65, -2.49, 25.49], [-8.08, -2.8, 25.49], [-7.45, -1.57, 23.47], [-6.26, -3.75, 23.41], [-5.57, -2.51, 21.4], [-8.04, -2.83, 21.47], [-3.8, -3.42, 31.44], [-9.91, -1.88, 31.72], [-9.3, -0.66, 29.51], [-4.42, -4.64, 29.54], [-3.81, -3.42, 27.51], [-9.91, -1.88, 27.53], [-9.3, -0.66, 25.48], [-4.42, -4.64, 25.51], [-3.85, -3.41, 23.5], [-9.92, -1.87, 23.41], [-9.26, -0.66, 21.26], [-4.46, -4.65, 21.5], [-8.69, -4.03, 31.44], [-3.8, 1.19, 31.72], [-6.86, -4.95, 29.51], [-5.64, 2.11, 29.54], [-8.69, -4.03, 27.51], [-3.81, 1.19, 27.53], [-6.86, -4.95, 25.47], [-5.64, 2.11, 25.5], [-8.69, -4.02, 23.49], [-3.81, 1.19, 23.37], [-6.37, -5.45, 20.04], [-5.66, 2.13, 21.48], [-5.03, -5.87, 31.44], [-7.47, 3.03, 31.72], [-10.53, -3.11, 29.51], [-1.98, 0.27, 29.54], [-5.03, -5.87, 27.51], [-7.47, 3.03, 27.53], [-10.51, -3.1, 25.51], [-1.97, 0.27, 25.53], [-5.03, -5.89, 23.54], [-7.46, 3.05, 23.49], [-10.52, -3.11, 21.35], [-2.02, 0.21, 21.54], [-6.25, 0.88, 31.44], [-5.03, -1.27, 31.72], [-4.42, -0.04, 29.51], [-6.86, -0.35, 29.54], [-6.25, 0.88, 27.51], [-5.03, -1.27, 27.53], [-4.42, -0.04, 25.47], [-6.86, -0.35, 25.49], [-6.24, 0.89, 23.5], [-5.01, -1.23, 23.4], [-4.61, 0.05, 20.55], [-6.87, -0.3, 21.45], [-2.58, -0.96, 31.44], [-8.69, 0.57, 31.72], [-8.08, 1.8, 29.51], [-3.2, -2.19, 29.54], [-2.59, -0.96, 27.51], [-8.69, 0.57, 27.53], [-8.08, 1.79, 25.52], [-3.2, -2.2, 25.51], [-2.58, -0.96, 23.57], [-8.71, 0.55, 23.47], [-8.14, 1.83, 21.55], [-3.18, -2.17, 21.51]], "largest_force_eV_per_A": 0.017}, "notes_on_the_results": {"warnings": ["The joined cell has rearranged, moving an atom of Co in CoGa by 1.6 Å, and another search could end elsewhere.", "The crystals have begun to react or mix, and the values include that. These atoms have lost at least half of their shortest bonds to their own crystal, and are bonded to the other: 1 Co of CoGa (from Ga to Si)."]}, "run_times": ["structure search with the learned potential PET-MAD and D3 (132 atoms): 158 s on 16 vCPUs (AMD EPYC).", "r²SCAN+rVV10 relaxation of a slab in our DFT code, 7 runs (60 to 132 atoms): 28 to 322 s each on 16 vCPUs (AMD EPYC, Intel Xeon).", "r²SCAN+rVV10 single point of a slab in our DFT code, 7 runs (60 to 132 atoms): 15 to 333 s each on 16 vCPUs (AMD EPYC, Intel Xeon)."]}